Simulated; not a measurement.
{"formula": "K3Pu2ZrSe6", "space_group": "C2/m", "property": "Bader charges", "method": {"name": "r²SCAN+rVV10, with Bader's analysis of the density", "program": "our DFT code", "known_error": "In our tests on over 100 crystals, our DFT code's and VASP's mean charges of an element differed by 0.01 e in the median, and by about 0.3 e at most, in perchlorates, where our DFT code's match a calculation with all the electrons."}, "notes": ["A Bader charge is not an oxidation state: in a salt it's usually smaller, and in an alloy it also counts how the atoms share the space.", "Our own script averages the atoms' charges, and gives any maximum of the density on a bond between two like atoms of a non-metal or metalloid to those atoms.", "Electrons between the atoms, as in an electride, count as an atom's unless the density has a maximum there.", "The values leave out spin–orbit coupling.", "The remaining notes are on the crystal's structure and ground state.", "A partly filled 5f shell has several states in r²SCAN, and a calculation can end in one that is up to 0.1 eV per atom above the lowest, with another gap and another ranking of the magnetic orders. In our tests, r²SCAN's volumes for metals with moments on plutonium ran from 6% too small to 10% too large.", "The ground state's moments on plutonium are the spins alone, without the orbital moments that spin–orbit coupling brings. The real moments on plutonium, and their order, may be quite different, and in many such metals they vanish.", "DFT can miss strong correlation in the 5f bands of plutonium, so the real states at the Fermi level may be quite different.", "r²SCAN+rVV10 can give a metal moments that are too large, or that the real one lacks, and can choose the wrong order."], "caution": "The crystal's structure or ground state is in some doubt; see the notes after the results.", "values": {"mean_charges_e": {"K": 0.79, "Pu": 1.64, "Zr": 1.98, "Se": -1.27}, "mean_basin_volumes_Å3": {"K": 21.2, "Pu": 22.1, "Zr": 14.6, "Se": 36.7}}, "structure": {"cell": {"a": 7.198, "b": 12.627, "c": 7.925, "beta": 108.01}, "sites": [["K", "2a", 0, 0, 0], ["K", "4g", 0, 0.3288, 0], ["Pu", "4h", 0, 0.1657, 0.5], ["Zr", "2d", 0, 0.5, 0.5], ["Se", "4i", 0.2545, 0, 0.7093], ["Se", "8j", 0.2255, 0.3437, 0.7072]], "relaxed_in": "r²SCAN+rVV10", "starting_structure": "a calculated one from the Alexandria database"}, "ground_state": {"method": "r²SCAN+rVV10", "program": "our DFT code", "energy_above_hull_meV_per_atom": 9, "magnetic_order": "ferromagnetic", "kind_of_order_is_decided_in_this_method": false}, "notes_on_the_results": {"notes": ["The remaining notes are on the crystal's structure and ground state.", "The magnetic order is undecided, since the lowest states are too close to rank with confidence."]}, "run_times": {"this_property": ["Our DFT code, r²SCAN+rVV10 single point with Bader charges (12 atoms, 384 k-points, spin-polarised): 3.4 min on 16 vCPUs (Intel Xeon)."]}}